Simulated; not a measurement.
{"material": "Mo₃S₄ on 6H-SiC(0001)", "family": "contacts to silicon carbide", "design": {"semiconductor": "6H-SiC", "face": "(0001)", "contact": "Mo3S4"}, "name": "Mo₃S₄ on 6H-SiC(0001)", "semiconductor": "6H-SiC", "semiconductor_face": "(0001)", "contact": "Mo3S4", "contact_structure": "relaxed from COD 1539033", "contact_space_group": "R-3", "spin": "none, so any magnetic order is left out", "terminating_element": null, "segregated_element": null, "method": "Periodic cells of alternating semiconductor and contact, each with two interfaces and its own orientation of the contact, which takes the strain. The learned potential PET-MAD chose each cell's endings and arrangement. Our DFT code then relaxed all but the semiconductor's middle in r²SCAN (PAW, 480 eV). A barrier joins r²SCAN's Fermi level to the bulk's HSE06 band edges through the electrostatic potential in that middle, with spin–orbit coupling in the valence edge. It is the named face's, and the interface energy is the mean of that face's and the opposite one's. The interface energy is against the bulk semiconductor and the strained contact, whose strain energy is the learned potential's, at the chemical potentials given, which are in the middle of any range that is left free, and against the pure element for any added atoms. That with no reservoir has each cell at the potentials that favour it least, of those that the two crystals allow. A relaxation has settled once its forces are under 0.12 eV/Å and the next step promises under 0.03 eV, or once they are under 0.35 eV/Å and two steps have gained under 0.03 eV.", "check_against_measurements": {"summary": "This method failed its comparison with measurements on such contacts. Against 8 published barriers of cleanly laid or reacted contacts on bare 6H-SiC, it was 0.39 eV off (root mean square), and 0.18 eV too high on average. Seven more, on oxygen-covered 3C-SiC, were 0.71 eV too low. Over all 15, the difference between two contacts was 0.51 eV off, which is worse than the 0.41 eV of predicting none, and had the right sign in only 12 of 23 pairs that differ by 0.2 eV or more. Most compounds, and interface energies, are unchecked. The calculated gaps are 0.11 to 0.14 eV under the measured ones in Hara's thesis (Kyoto University). So these values are this method's, and aren't known to be a real contact's.", "properties": {}}, "notes": ["on this polar face the barrier is rough, as the potential's slope in the semiconductor's middle is followed in a straight line to the face", "every interface is clean and at 0 K; the search lets the outer 3 to 4 Å of each crystal mix, which for a reactive metal can take up most or all of the contact, as that may be only 11 Å thick", "the search is short and can miss the lowest arrangement, and the barriers have no image lowering or band bending", "the k-mesh is shifted to leave out the zone's centre, so states at a band's very edge aren't sampled; a negative barrier means that the Fermi level lies in the band, and its size is rough", "VASP supplied the band edges' small steps from the k-mesh to the true extrema, and the spin–orbit shift", "the search could add or remove outer atoms, so the element that meets the contact needn't be the one that usually ends this face"], "electron_barrier_eV": 0.51, "hole_barrier_eV": 2.4, "hse06_band_gap_eV": 2.91, "interface_energy_J_per_m2": 2.08, "interface_energy_with_no_reservoir_J_per_m2": 2.56, "values_are": "means over the cells", "cells_without_a_result": 0, "barrier_standard_error_eV": 0.19, "barrier_standard_error_is": "from the 0.27 eV by which such a contact's cells usually scatter", "chemical_potentials_against_the_elements_eV": {"Si": -0.36, "C": -0.36, "Mo": -0.92, "S": -0.69}, "cells": [{"contact_face": "(0001)", "contact_strains_percent": [-0.2, -0.2], "area_angstrom2": 73.8, "formula": "C81Mo24S33Si91", "electron_barrier_eV": 0.58, "hole_barrier_eV": 2.33, "interface_energy_J_per_m2": 1.97, "rough_electron_barrier_at_the_opposite_face_eV": 1.12, "k_mesh": [4, 4, 1], "largest_force_eV_per_angstrom": 0.058, "relaxation_settled": true, "thickest_mixed_layer_angstrom": 0.3, "contact_atoms": 57, "contact_atoms_over_3.6_angstrom_from_the_semiconductors": 40, "structure_from_the_learned_potential": {"lattice_angstrom": [[9.23, 0.0, 0.0], [-4.615, 7.993, 0.0], [-0.007, -1.909, 39.623]], "species": ["S", "S", "S", "S", "Mo", "Mo", "Mo", "Mo", "Mo", "S", "Mo", "S", "S", "S", "Si", "Si", "Si", "Si", "Si", "Si", "Si", "Si", "Si", "C", "C", "C", "C", "C", "C", "C", "C", "C", "Si", "Si", "Si", "Si", "Si", "Si", "Si", "Si", "Si", "C", "C", "C", "C", "C", "C", "C", "C", "C", "Si", "Si", "Si", "Si", "Si", "Si", "Si", "Si", "Si", "C", "C", "C", "C", "C", "C", "C", "C", "C", "Si", "Si", "Si", "Si", "Si", "Si", "Si", "Si", "Si", "C", "C", "C", "C", "C", "C", "C", "C", "C", "Si", "Si", "Si", "Si", "Si", "Si", "Si", "Si", "Si", "C", "C", "C", "C", "C", "C", "C", "C", "C", "Si", "Si", "Si", "Si", "Si", "Si", "Si", "Si", "Si", "C", "C", "C", "C", "C", "C", "C", "C", "C", "Si", "Si", "Si", "Si", "Si", "Si", "Si", "Si", "Si", "C", "C", "C", "C", "C", "C", "C", "C", "C", "Si", "Si", "Si", "Si", "Si", "Si", "Si", "Si", "Si", "C", "C", "C", "C", "C", "C", "C", "C", "C", "Si", "Si", "Si", "Si", "Si", "Si", "Si", "Si", "Si", "C", "C", "C", "C", "C", "C", "C", "C", "C", "Si", "Si", "Si", "Si", "Si", "Si", "Si", "Si", "Si", "S", "S", "S", "S", "S", "Si", "Mo", "Mo", "Mo", "Mo", "Mo", "Mo", "S", "S", "S", "S", "S", "S", "S", "S", "Mo", "Mo", "Mo", "Mo", "Mo", "Mo", "S", "S", "S", "S", "S", "S", "S", "S", "Mo", "Mo", "Mo", "Mo", "Mo", "Mo", "S", "S", "S", "S"], "cartesian_positions_angstrom": [[4.57, 0.884, -16.1], [7.961, 0.827, -15.945], [2.971, 3.942, -15.923], [-1.871, 6.074, -15.929], [-3.778, 7.623, -15.821], [2.969, 6.371, -15.821], [5.217, 4.957, -15.803], [3.944, 2.346, -14.268], [6.143, 0.79, -14.252], [6.222, 3.253, -14.224], [-0.978, 7.631, -14.23], [1.782, 1.24, -14.155], [1.115, 6.364, -14.144], [4.479, 6.487, -14.007], [4.59, 0.929, -12.324], [7.742, 0.968, -12.292], [1.542, 5.363, -12.28], [-1.815, 6.212, -12.268], [3.36, 3.858, -12.266], [0.819, 1.312, -12.243], [6.815, 3.852, -12.231], [4.971, 5.65, -12.125], [-0.01, 3.55, -12.074], [1.528, 6.149, -10.493], [1.477, 0.932, -10.461], [4.608, 0.892, -10.435], [6.208, 3.564, -10.402], [7.667, 0.882, -10.389], [-1.552, 6.235, -10.378], [3.106, 3.557, -10.363], [4.64, 6.205, -10.366], [-0.01, 3.56, -10.211], [3.064, 7.069, -9.842], [0.013, 7.086, -9.836], [3.052, 1.783, -9.824], [-3.089, 7.142, -9.782], [6.148, 1.785, -9.791], [4.638, 4.422, -9.729], [1.561, 4.418, -9.692], [-0.043, 1.777, -9.682], [-1.532, 4.476, -9.67], [0.011, 7.101, -7.924], [3.07, 7.09, -7.922], [3.066, 1.77, -7.913], [6.146, 1.78, -7.897], [-3.081, 7.123, -7.887], [4.632, 4.437, -7.855], [1.552, 4.44, -7.833], [-0.015, 1.766, -7.828], [-1.545, 4.457, -7.817], [1.54, 7.989, -7.266], [3.083, -0.0, -7.262], [4.607, 2.656, -7.245], [4.602, 7.98, -7.236], [3.088, 5.331, -7.229], [1.54, 2.654, -7.224], [0.009, 5.34, -7.223], [-3.079, 5.347, -7.216], [7.676, 2.667, -7.216], [-0.006, -0.006, -5.347], [7.685, 2.665, -5.336], [6.15, 5.336, -5.335], [-1.536, 7.992, -5.362], [1.539, 2.66, -5.34], [0.003, 5.334, -5.34], [1.539, 7.992, -5.364], [4.61, 2.661, -5.352], [3.08, 5.331, -5.343], [3.074, 7.105, -4.716], [6.149, 1.773, -4.719], [4.615, 4.44, -4.716], [-3.077, 7.109, -4.717], [-0.003, 1.773, -4.717], [-1.539, 4.445, -4.715], [0.002, 7.109, -4.72], [3.077, 1.772, -4.718], [1.541, 4.441, -4.717], [3.077, 7.105, -2.831], [6.153, 1.776, -2.831], [4.615, 4.441, -2.831], [-3.077, 7.105, -2.831], [0.0, 1.776, -2.831], [-1.538, 4.441, -2.831], [0.0, 7.105, -2.831], [3.077, 1.776, -2.831], [1.538, 4.441, -2.831], [1.538, 6.217, -2.204], [4.615, 0.888, -2.204], [3.077, 3.553, -2.204], [4.615, 6.217, -2.204], [7.692, 0.888, -2.204], [6.153, 3.553, -2.204], [-1.538, 6.217, -2.204], [1.538, 0.888, -2.204], [0.0, 3.553, -2.204], [1.538, 6.217, -0.317], [4.615, 0.888, -0.317], [3.077, 3.553, -0.317], [4.615, 6.217, -0.317], [7.692, 0.888, -0.317], [6.153, 3.553, -0.317], [-1.538, 6.217, -0.317], [1.538, 0.888, -0.317], [0.0, 3.553, -0.317], [0.0, 0.0, 0.314], [7.692, 2.664, 0.314], [6.153, 5.329, 0.314], [-1.538, 7.993, 0.314], [1.538, 2.664, 0.314], [0.0, 5.329, 0.314], [1.538, 7.993, 0.314], [4.615, 2.664, 0.314], [3.077, 5.329, 0.314], [0.0, 0.0, 2.206], [7.692, 2.664, 2.206], [6.153, 5.329, 2.206], [-1.538, 7.993, 2.206], [1.538, 2.664, 2.206], [0.0, 5.329, 2.206], [1.538, 7.993, 2.206], [4.615, 2.664, 2.206], [3.077, 5.329, 2.206], [1.538, 6.217, 2.831], [4.615, 0.888, 2.831], [3.077, 3.553, 2.831], [4.615, 6.217, 2.831], [7.692, 0.888, 2.831], [6.153, 3.553, 2.831], [-1.538, 6.217, 2.831], [1.538, 0.888, 2.831], [0.0, 3.553, 2.831], [1.539, 6.217, 4.724], [4.616, 0.885, 4.728], [3.079, 3.555, 4.722], [4.614, 6.22, 4.721], [7.692, 0.889, 4.721], [6.156, 3.552, 4.725], [-1.536, 6.218, 4.73], [1.536, 0.888, 4.723], [-0.001, 3.553, 4.726], [3.075, 7.109, 5.343], [6.156, 1.775, 5.342], [4.619, 4.445, 5.337], [-3.078, 7.104, 5.34], [-0.003, 1.777, 5.345], [-1.538, 4.441, 5.355], [0.005, 7.102, 5.353], [3.075, 1.777, 5.338], [1.538, 4.44, 5.341], [4.623, 4.452, 7.224], [1.539, 4.439, 7.232], [6.153, 1.778, 7.236], [-3.08, 7.106, 7.238], [3.073, 1.777, 7.235], [-0.009, 1.778, 7.244], [3.071, 7.112, 7.242], [0.009, 7.097, 7.267], [-1.537, 4.44, 7.268], [-1.541, 7.988, 7.837], [4.624, 2.679, 7.836], [4.614, 7.995, 7.851], [3.078, 5.323, 7.849], [1.527, 2.673, 7.856], [-3.082, 5.335, 7.874], [6.159, 0.02, 7.882], [7.679, 2.656, 7.883], [0.016, 5.308, 7.891], [3.08, 5.329, 9.718], [4.614, 2.68, 9.708], [-1.532, 7.988, 9.753], [1.519, 2.664, 9.753], [4.61, 7.995, 9.762], [7.674, 2.653, 9.794], [-3.076, 5.349, 9.803], [6.158, 0.03, 9.819], [0.026, 5.292, 9.825], [3.083, 1.797, 10.219], [0.011, 7.089, 10.298], [3.079, 7.076, 10.321], [-1.549, 4.427, 10.363], [-0.01, 1.774, 10.367], [-3.08, 7.141, 10.402], [4.586, 4.436, 10.453], [1.617, 4.423, 10.546], [6.103, 1.833, 10.553], [3.098, 2.025, 12.435], [-0.061, 6.993, 12.456], [3.228, 6.774, 12.522], [-0.051, 1.656, 12.526], [-1.871, 4.228, 12.554], [1.507, 0.207, 12.662], [5.273, 2.964, 12.849], [2.988, 4.382, 12.854], [5.306, 5.527, 12.898], [3.845, 0.411, 14.261], [1.455, 6.917, 14.307], [-0.917, 5.734, 14.331], [6.1, 1.349, 14.46], [1.151, 4.455, 14.486], [-3.05, 7.205, 14.58], [4.523, 4.314, 14.733], [-0.085, 1.724, 16.001], [3.376, 1.63, 16.289], [2.751, 6.756, 16.312], [-1.709, 4.749, 16.35], [-1.56, 7.176, 16.592], [5.405, 0.319, 16.57], [0.617, 5.634, 16.588], [1.443, 1.601, 17.869], [8.314, 0.442, 17.876], [-0.742, 3.07, 17.887], [6.366, 1.92, 18.175], [-3.474, 7.172, 18.165], [1.53, 4.003, 18.172], [-0.056, 7.03, 18.452], [4.549, 4.371, 19.675], [-1.269, 4.234, 19.965], [2.722, 1.49, 19.957], [2.954, 7.4, 19.968], [7.636, 1.809, 20.274], [0.777, 2.968, 20.262], [0.6, 0.345, 20.254], [6.086, 4.269, 21.538], [3.686, 3.098, 21.545], [3.88, 5.762, 21.542], [1.735, 4.643, 21.777], [5.726, 1.816, 21.83], [-3.026, 6.682, 21.765], [-0.067, 1.704, 22.149]]}, "structure_relaxed_in_r2scan": {"lattice_angstrom": [[9.23, 0.0, 0.0], [-4.615, 7.993, 0.0], [0.045, -1.859, 39.65]], "species": ["S", "S", "S", "S", "Mo", "Mo", "Mo", "Mo", "Mo", "S", "Mo", "S", "S", "S", "Si", "Si", "Si", "Si", "Si", "Si", "Si", "Si", "Si", "C", "C", "C", "C", "C", "C", "C", "C", "C", "Si", "Si", "Si", "Si", "Si", "Si", "Si", "Si", "Si", "C", "C", "C", "C", "C", "C", "C", "C", "C", "Si", "Si", "Si", "Si", "Si", "Si", "Si", "Si", "Si", "C", "C", "C", "C", "C", "C", "C", "C", "C", "Si", "Si", "Si", "Si", "Si", "Si", "Si", "Si", "Si", "C", "C", "C", "C", "C", "C", "C", "C", "C", "Si", "Si", "Si", "Si", "Si", "Si", "Si", "Si", "Si", "C", "C", "C", "C", "C", "C", "C", "C", "C", "Si", "Si", "Si", "Si", "Si", "Si", "Si", "Si", "Si", "C", "C", "C", "C", "C", "C", "C", "C", "C", "Si", "Si", "Si", "Si", "Si", "Si", "Si", "Si", "Si", "C", "C", "C", "C", "C", "C", "C", "C", "C", "Si", "Si", "Si", "Si", "Si", "Si", "Si", "Si", "Si", "C", "C", "C", "C", "C", "C", "C", "C", "C", "Si", "Si", "Si", "Si", "Si", "Si", "Si", "Si", "Si", "C", "C", "C", "C", "C", "C", "C", "C", "C", "Si", "Si", "Si", "Si", "Si", "Si", "Si", "Si", "Si", "S", "S", "S", "S", "S", "Si", "Mo", "Mo", "Mo", "Mo", "Mo", "Mo", "S", "S", "S", "S", "S", "S", "S", "S", "Mo", "Mo", "Mo", "Mo", "Mo", "Mo", "S", "S", "S", "S", "S", "S", "S", "S", "Mo", "Mo", "Mo", "Mo", "Mo", "Mo", "S", "S", "S", "S"], "cartesian_positions_angstrom": [[4.549, 0.843, -16.099], [7.925, 0.83, -15.967], [2.916, 3.947, -15.906], [-1.914, 6.065, -15.914], [-3.838, 7.626, -15.818], [2.919, 6.377, -15.79], [5.179, 4.952, -15.772], [3.937, 2.321, -14.235], [6.132, 0.791, -14.247], [6.187, 3.274, -14.232], [-1.017, 7.642, -14.196], [1.75, 1.22, -14.174], [1.102, 6.4, -14.105], [4.415, 6.534, -13.984], [4.589, 0.897, -12.31], [7.758, 1.055, -12.292], [1.563, 5.396, -12.256], [-1.872, 6.119, -12.292], [3.37, 3.885, -12.282], [0.862, 1.356, -12.228], [6.876, 3.748, -12.213], [4.974, 5.659, -12.126], [0.058, 3.549, -12.091], [1.522, 6.16, -10.479], [1.489, 0.931, -10.453], [4.606, 0.889, -10.431], [6.215, 3.551, -10.394], [7.672, 0.886, -10.382], [-1.57, 6.224, -10.381], [3.113, 3.567, -10.373], [4.632, 6.212, -10.368], [-0.0, 3.558, -10.214], [3.063, 7.08, -9.84], [-0.008, 7.086, -9.845], [3.061, 1.79, -9.827], [-3.088, 7.14, -9.785], [6.149, 1.772, -9.786], [4.644, 4.427, -9.735], [1.566, 4.421, -9.696], [-0.037, 1.776, -9.685], [-1.528, 4.475, -9.681], [0.003, 7.1, -7.919], [3.07, 7.094, -7.91], [3.07, 1.775, -7.906], [6.146, 1.776, -7.886], [-3.082, 7.123, -7.88], [4.635, 4.438, -7.853], [1.554, 4.444, -7.831], [-0.008, 1.766, -7.825], [-1.544, 4.452, -7.818], [1.536, 7.986, -7.268], [3.08, 0.002, -7.264], [4.611, 2.658, -7.248], [4.605, 7.982, -7.238], [3.09, 5.333, -7.233], [1.543, 2.656, -7.23], [0.007, 5.34, -7.23], [-3.076, 5.347, -7.223], [7.678, 2.664, -7.224], [-0.007, -0.006, -5.342], [7.685, 2.665, -5.335], [6.152, 5.337, -5.333], [-1.536, 7.995, -5.356], [1.54, 2.662, -5.338], [0.002, 5.334, -5.338], [1.538, 7.991, -5.359], [4.613, 2.663, -5.348], [3.083, 5.333, -5.338], [3.074, 7.106, -4.719], [6.15, 1.772, -4.723], [4.617, 4.441, -4.72], [-3.077, 7.11, -4.721], [-0.004, 1.774, -4.721], [-1.539, 4.444, -4.719], [0.001, 7.109, -4.724], [3.079, 1.774, -4.721], [1.542, 4.442, -4.721], [3.077, 7.105, -2.831], [6.153, 1.776, -2.831], [4.615, 4.441, -2.831], [-3.077, 7.105, -2.831], [0.0, 1.776, -2.831], [-1.538, 4.441, -2.831], [0.0, 7.105, -2.831], [3.077, 1.776, -2.831], [1.538, 4.441, -2.831], [1.538, 6.217, -2.204], [4.615, 0.888, -2.204], [3.077, 3.553, -2.204], [4.615, 6.217, -2.204], [7.692, 0.888, -2.204], [6.153, 3.553, -2.204], [-1.538, 6.217, -2.204], [1.538, 0.888, -2.204], [0.0, 3.553, -2.204], [1.538, 6.217, -0.317], [4.615, 0.888, -0.317], [3.077, 3.553, -0.317], [4.615, 6.217, -0.317], [7.692, 0.888, -0.317], [6.153, 3.553, -0.317], [-1.538, 6.217, -0.317], [1.538, 0.888, -0.317], [0.0, 3.553, -0.317], [0.0, 0.0, 0.314], [7.692, 2.664, 0.314], [6.153, 5.329, 0.314], [-1.538, 7.993, 0.314], [1.538, 2.664, 0.314], [0.0, 5.329, 0.314], [1.538, 7.993, 0.314], [4.615, 2.664, 0.314], [3.077, 5.329, 0.314], [0.0, 0.0, 2.206], [7.692, 2.664, 2.206], [6.153, 5.329, 2.206], [-1.538, 7.993, 2.206], [1.538, 2.664, 2.206], [0.0, 5.329, 2.206], [1.538, 7.993, 2.206], [4.615, 2.664, 2.206], [3.077, 5.329, 2.206], [1.538, 6.217, 2.831], [4.615, 0.888, 2.831], [3.077, 3.553, 2.831], [4.615, 6.217, 2.831], [7.692, 0.888, 2.831], [6.153, 3.553, 2.831], [-1.538, 6.217, 2.831], [1.538, 0.888, 2.831], [0.0, 3.553, 2.831], [1.538, 6.215, 4.721], [4.614, 0.884, 4.725], [3.077, 3.553, 4.72], [4.612, 6.22, 4.718], [7.691, 0.887, 4.717], [6.155, 3.553, 4.722], [-1.537, 6.216, 4.728], [1.536, 0.886, 4.72], [-0.001, 3.553, 4.724], [3.073, 7.108, 5.345], [6.156, 1.774, 5.344], [4.618, 4.445, 5.34], [-3.08, 7.103, 5.343], [-0.005, 1.776, 5.346], [-1.539, 4.44, 5.357], [0.005, 7.101, 5.355], [3.073, 1.775, 5.341], [1.537, 4.44, 5.347], [4.622, 4.449, 7.222], [1.537, 4.438, 7.232], [6.155, 1.775, 7.232], [-3.08, 7.103, 7.237], [3.071, 1.774, 7.228], [-0.01, 1.773, 7.238], [3.07, 7.111, 7.234], [0.007, 7.095, 7.259], [-1.54, 4.44, 7.26], [-1.54, 7.986, 7.842], [4.621, 2.674, 7.837], [4.611, 7.99, 7.857], [3.077, 5.325, 7.852], [1.526, 2.67, 7.858], [-3.082, 5.334, 7.88], [6.156, 0.014, 7.887], [7.681, 2.658, 7.888], [0.011, 5.308, 7.897], [3.086, 5.337, 9.712], [4.607, 2.681, 9.698], [-1.532, 7.985, 9.751], [1.523, 2.658, 9.748], [4.603, 7.99, 9.763], [7.676, 2.656, 9.792], [-3.072, 5.338, 9.812], [6.157, 0.018, 9.815], [0.018, 5.297, 9.823], [3.085, 1.791, 10.218], [0.012, 7.088, 10.318], [3.069, 7.076, 10.342], [-1.537, 4.422, 10.382], [-0.01, 1.772, 10.369], [-3.084, 7.138, 10.408], [4.581, 4.428, 10.45], [1.611, 4.425, 10.544], [6.104, 1.819, 10.554], [3.129, 2.048, 12.391], [-0.049, 7.026, 12.462], [3.248, 6.764, 12.543], [-0.066, 1.651, 12.535], [-1.848, 4.198, 12.578], [1.535, 0.241, 12.664], [5.289, 2.952, 12.86], [3.019, 4.386, 12.844], [5.322, 5.49, 12.839], [3.858, 0.419, 14.283], [1.495, 6.952, 14.298], [-0.894, 5.722, 14.31], [6.153, 1.356, 14.464], [1.159, 4.457, 14.476], [-3.036, 7.142, 14.528], [4.548, 4.315, 14.717], [-0.059, 1.695, 16.032], [3.363, 1.604, 16.323], [2.727, 6.791, 16.344], [-1.677, 4.723, 16.35], [-1.6, 7.154, 16.567], [5.404, 0.333, 16.557], [0.621, 5.634, 16.554], [1.467, 1.603, 17.894], [8.313, 0.429, 17.887], [-0.718, 3.07, 17.904], [6.378, 1.909, 18.18], [-3.468, 7.164, 18.184], [1.538, 4.025, 18.192], [-0.074, 7.031, 18.404], [4.584, 4.348, 19.74], [-1.266, 4.23, 19.967], [2.713, 1.519, 19.979], [2.958, 7.404, 19.982], [7.617, 1.821, 20.293], [0.794, 3.012, 20.295], [0.6, 0.349, 20.263], [6.137, 4.282, 21.582], [3.676, 3.084, 21.583], [3.897, 5.769, 21.58], [1.77, 4.626, 21.796], [5.744, 1.871, 21.869], [-3.031, 6.703, 21.778], [-0.068, 1.722, 22.143]]}}, {"contact_face": "(02-21)", "contact_strains_percent": [2.8, -0.2], "area_angstrom2": 73.8, "formula": "C72Mo18S27Si79", "electron_barrier_eV": 0.43, "hole_barrier_eV": 2.48, "interface_energy_J_per_m2": 2.2, "rough_electron_barrier_at_the_opposite_face_eV": 2.4, "k_mesh": [4, 4, 1], "largest_force_eV_per_angstrom": 0.119, "relaxation_settled": true, "thickest_mixed_layer_angstrom": 0.0, "contact_atoms": 45, "contact_atoms_over_3.6_angstrom_from_the_semiconductors": 27, "structure_from_the_learned_potential": {"lattice_angstrom": [[9.23, 0.0, 0.0], [-4.615, 7.993, 0.0], [-6.451, 3.599, 34.396]], "species": ["S", "S", "Mo", "Mo", "S", "S", "Mo", "Mo", "S", "S", "Mo", "S", "S", "Si", "Si", "Si", "Si", "Si", "Si", "Si", "C", "C", "C", "C", "C", "C", "C", "C", "C", "Si", "Si", "Si", "Si", "Si", "Si", "Si", "Si", "Si", "C", "C", "C", "C", "C", "C", "C", "C", "C", "Si", "Si", "Si", "Si", "Si", "Si", "Si", "Si", "Si", "C", "C", "C", "C", "C", "C", "C", "C", "C", "Si", "Si", "Si", "Si", "Si", "Si", "Si", "Si", "Si", "C", "C", "C", "C", "C", "C", "C", "C", "C", "Si", "Si", "Si", "Si", "Si", "Si", "Si", "Si", "Si", "C", "C", "C", "C", "C", "C", "C", "C", "C", "Si", "Si", "Si", "Si", "Si", "Si", "Si", "Si", "Si", "C", "C", "C", "C", "C", "C", "C", "C", "C", "Si", "Si", "Si", "Si", "Si", "Si", "Si", "Si", "Si", "C", "C", "C", "C", "C", "C", "C", "C", "C", "Si", "Si", "Si", "Si", "Si", "Si", "Si", "Si", "Si", "C", "C", "C", "C", "C", "C", "C", "C", "C", "Si", "Si", "Si", "Si", "Si", "Si", "Si", "Si", "Si", "S", "S", "S", "Mo", "S", "S", "Mo", "Mo", "S", "S", "Mo", "Mo", "S", "S", "Mo", "S", "S", "Mo", "S", "S", "Mo", "Mo", "S", "S", "Mo", "Mo", "S", "S", "Mo", "S", "S", "Mo"], "cartesian_positions_angstrom": [[4.467, 3.792, -13.912], [1.12, 4.077, -13.865], [-2.826, 7.66, -13.72], [2.652, 2.227, -13.386], [7.557, 2.302, -12.801], [3.964, 0.268, -12.912], [8.779, 0.266, -12.192], [0.558, 2.764, -11.87], [-3.655, 6.395, -11.714], [2.137, 6.871, -11.361], [2.225, 0.534, -11.239], [2.831, 3.04, -11.059], [-0.454, 4.89, -10.823], [-0.455, 6.994, -9.947], [0.209, 1.401, -9.812], [2.874, 7.935, -9.743], [3.776, 1.726, -9.625], [-2.855, 6.639, -9.612], [6.164, 2.016, -9.574], [-2.145, 4.358, -9.542], [3.038, 7.182, -7.97], [-0.047, 7.092, -8.029], [0.032, 1.745, -7.919], [3.152, 1.785, -7.857], [1.533, 4.445, -7.806], [4.638, 4.446, -7.776], [-3.119, 7.058, -7.805], [-1.568, 4.41, -7.77], [6.156, 1.822, -7.715], [3.068, 5.314, -7.439], [1.575, 2.714, -7.34], [0.026, 5.293, -7.326], [6.107, 0.008, -7.273], [4.592, 7.98, -7.248], [3.058, -0.004, -7.263], [-1.499, 2.648, -7.191], [4.629, 2.746, -7.16], [6.102, 5.285, -7.14], [-0.011, -0.002, -5.352], [7.716, 2.652, -5.311], [6.159, 5.326, -5.27], [-1.54, 7.99, -5.361], [1.546, 2.647, -5.377], [-0.015, 5.341, -5.37], [1.513, 7.981, -5.366], [4.612, 2.668, -5.28], [3.078, 5.356, -5.383], [3.063, 7.091, -4.741], [6.152, 1.771, -4.722], [4.59, 4.46, -4.724], [-3.081, 7.104, -4.72], [0.024, 1.773, -4.722], [-1.525, 4.444, -4.716], [-0.01, 7.092, -4.73], [3.072, 1.779, -4.726], [1.548, 4.451, -4.783], [3.077, 7.105, -2.831], [6.153, 1.776, -2.831], [4.615, 4.441, -2.831], [-3.077, 7.105, -2.831], [0.0, 1.776, -2.831], [-1.538, 4.441, -2.831], [0.0, 7.105, -2.831], [3.077, 1.776, -2.831], [1.538, 4.441, -2.831], [1.538, 6.217, -2.204], [4.615, 0.888, -2.204], [3.077, 3.553, -2.204], [4.615, 6.217, -2.204], [7.692, 0.888, -2.204], [6.153, 3.553, -2.204], [-1.538, 6.217, -2.204], [1.538, 0.888, -2.204], [0.0, 3.553, -2.204], [1.538, 6.217, -0.317], [4.615, 0.888, -0.317], [3.077, 3.553, -0.317], [4.615, 6.217, -0.317], [7.692, 0.888, -0.317], [6.153, 3.553, -0.317], [-1.538, 6.217, -0.317], [1.538, 0.888, -0.317], [0.0, 3.553, -0.317], [0.0, 0.0, 0.314], [7.692, 2.664, 0.314], [6.153, 5.329, 0.314], [-1.538, 7.993, 0.314], [1.538, 2.664, 0.314], [0.0, 5.329, 0.314], [1.538, 7.993, 0.314], [4.615, 2.664, 0.314], [3.077, 5.329, 0.314], [0.0, 0.0, 2.206], [7.692, 2.664, 2.206], [6.153, 5.329, 2.206], [-1.538, 7.993, 2.206], [1.538, 2.664, 2.206], [0.0, 5.329, 2.206], [1.538, 7.993, 2.206], [4.615, 2.664, 2.206], [3.077, 5.329, 2.206], [1.538, 6.217, 2.831], [4.615, 0.888, 2.831], [3.077, 3.553, 2.831], [4.615, 6.217, 2.831], [7.692, 0.888, 2.831], [6.153, 3.553, 2.831], [-1.538, 6.217, 2.831], [1.538, 0.888, 2.831], [0.0, 3.553, 2.831], [1.538, 6.212, 4.724], [4.62, 0.89, 4.73], [3.074, 3.554, 4.728], [4.605, 6.213, 4.711], [7.693, 0.897, 4.729], [6.159, 3.562, 4.73], [-1.541, 6.21, 4.722], [1.538, 0.889, 4.727], [0.006, 3.554, 4.732], [3.073, 7.109, 5.33], [6.157, 1.792, 5.35], [4.613, 4.441, 5.338], [-3.09, 7.095, 5.322], [0.003, 1.783, 5.356], [-1.525, 4.437, 5.36], [-0.002, 7.096, 5.333], [3.078, 1.782, 5.344], [1.539, 4.439, 5.365], [-3.11, 7.077, 7.199], [-0.01, 7.092, 7.218], [3.066, 7.12, 7.218], [4.614, 4.445, 7.238], [3.078, 1.78, 7.241], [6.16, 1.809, 7.258], [0.009, 1.786, 7.266], [-1.506, 4.432, 7.281], [1.548, 4.438, 7.291], [-1.576, 7.97, 7.779], [6.128, 0.018, 7.81], [6.166, 5.304, 7.843], [9.222, 0.007, 7.842], [3.089, 5.354, 7.853], [4.607, 2.682, 7.878], [-1.518, 2.658, 7.926], [0.022, 5.343, 7.923], [1.553, 2.65, 7.917], [-1.639, 7.935, 9.611], [6.089, 0.049, 9.669], [6.192, 5.266, 9.735], [4.594, 8.002, 9.739], [3.101, 5.404, 9.753], [4.589, 2.701, 9.816], [1.6, 2.639, 9.858], [-1.484, 2.671, 9.887], [0.062, 5.376, 9.915], [3.009, 7.197, 10.3], [-3.144, 7.035, 10.319], [-0.081, 7.249, 10.341], [4.612, 4.511, 10.401], [3.142, 1.636, 10.386], [6.108, 1.777, 10.41], [-1.485, 4.458, 10.448], [1.66, 4.438, 10.463], [0.074, 1.743, 10.515], [4.011, 0.511, 12.093], [-3.561, 6.451, 12.307], [2.549, 7.712, 12.372], [7.554, 2.208, 12.418], [2.431, 4.294, 12.43], [-1.009, 4.608, 12.667], [0.01, 0.393, 13.351], [0.664, 2.965, 13.494], [5.627, 2.724, 13.797], [2.083, 1.193, 14.278], [6.985, 0.905, 14.7], [-1.59, 3.502, 14.825], [3.967, 7.16, 15.298], [0.438, 7.447, 15.184], [0.123, 1.408, 15.766], [-2.337, 5.727, 15.905], [0.76, 3.786, 15.739], [3.008, 0.129, 16.299], [7.247, 2.104, 16.781], [3.832, 2.338, 16.876], [-0.092, 5.81, 16.894], [5.344, 0.519, 17.398], [1.067, 0.396, 17.793], [2.007, 6.466, 17.95], [-2.279, 6.337, 18.278], [3.166, 1.077, 18.812], [-0.728, 4.55, 18.835], [4.992, 4.805, 18.814], [0.079, 6.762, 19.418], [2.21, 3.157, 19.889], [5.424, 1.127, 19.742], [2.988, 5.498, 20.033]]}, "structure_relaxed_in_r2scan": {"lattice_angstrom": [[9.23, 0.0, 0.0], [-4.615, 7.993, 0.0], [-6.406, 3.468, 34.469]], "species": ["S", "S", "Mo", "Mo", "S", "S", "Mo", "Mo", "S", "S", "Mo", "S", "S", "Si", "Si", "Si", "Si", "Si", "Si", "Si", "C", "C", "C", "C", "C", "C", "C", "C", "C", "Si", "Si", "Si", "Si", "Si", "Si", "Si", "Si", "Si", "C", "C", "C", "C", "C", "C", "C", "C", "C", "Si", "Si", "Si", "Si", "Si", "Si", "Si", "Si", "Si", "C", "C", "C", "C", "C", "C", "C", "C", "C", "Si", "Si", "Si", "Si", "Si", "Si", "Si", "Si", "Si", "C", "C", "C", "C", "C", "C", "C", "C", "C", "Si", "Si", "Si", "Si", "Si", "Si", "Si", "Si", "Si", "C", "C", "C", "C", "C", "C", "C", "C", "C", "Si", "Si", "Si", "Si", "Si", "Si", "Si", "Si", "Si", "C", "C", "C", "C", "C", "C", "C", "C", "C", "Si", "Si", "Si", "Si", "Si", "Si", "Si", "Si", "Si", "C", "C", "C", "C", "C", "C", "C", "C", "C", "Si", "Si", "Si", "Si", "Si", "Si", "Si", "Si", "Si", "C", "C", "C", "C", "C", "C", "C", "C", "C", "Si", "Si", "Si", "Si", "Si", "Si", "Si", "Si", "Si", "S", "S", "S", "Mo", "S", "S", "Mo", "Mo", "S", "S", "Mo", "Mo", "S", "S", "Mo", "S", "S", "Mo", "S", "S", "Mo", "Mo", "S", "S", "Mo", "Mo", "S", "S", "Mo", "S", "S", "Mo"], "cartesian_positions_angstrom": [[4.48, 3.983, -13.921], [1.137, 4.19, -13.827], [-2.884, 7.8, -13.765], [2.675, 2.377, -13.438], [7.519, 2.399, -12.849], [3.962, 0.437, -12.923], [8.743, 0.407, -12.265], [0.536, 2.798, -11.879], [-3.76, 6.497, -11.834], [1.747, 6.818, -11.073], [2.216, 0.496, -11.271], [2.812, 3.016, -11.072], [-0.648, 4.852, -10.906], [-0.249, 6.913, -9.955], [0.232, 1.384, -9.831], [2.87, 7.989, -9.706], [3.764, 1.709, -9.624], [-2.923, 6.75, -9.577], [6.139, 2.031, -9.578], [-2.267, 4.402, -9.543], [3.048, 7.202, -7.954], [-0.024, 7.077, -8.012], [0.033, 1.739, -7.94], [3.15, 1.779, -7.869], [1.539, 4.446, -7.816], [4.642, 4.461, -7.783], [-3.101, 7.066, -7.772], [-1.588, 4.417, -7.796], [6.139, 1.823, -7.714], [3.074, 5.341, -7.416], [1.572, 2.699, -7.34], [0.01, 5.286, -7.32], [6.116, 0.009, -7.25], [4.601, 7.989, -7.226], [3.082, -0.009, -7.255], [-1.508, 2.655, -7.209], [4.624, 2.746, -7.153], [6.111, 5.297, -7.121], [-0.011, -0.001, -5.34], [7.715, 2.652, -5.323], [6.157, 5.328, -5.264], [-1.534, 7.99, -5.358], [1.543, 2.647, -5.383], [-0.018, 5.336, -5.372], [1.514, 7.984, -5.351], [4.605, 2.675, -5.28], [3.071, 5.353, -5.389], [3.064, 7.096, -4.736], [6.151, 1.775, -4.722], [4.593, 4.46, -4.72], [-3.078, 7.105, -4.717], [0.016, 1.773, -4.721], [-1.529, 4.44, -4.716], [-0.009, 7.091, -4.728], [3.071, 1.778, -4.725], [1.539, 4.448, -4.779], [3.077, 7.105, -2.831], [6.153, 1.776, -2.831], [4.615, 4.441, -2.831], [-3.077, 7.105, -2.831], [0.0, 1.776, -2.831], [-1.538, 4.441, -2.831], [0.0, 7.105, -2.831], [3.077, 1.776, -2.831], [1.538, 4.441, -2.831], [1.538, 6.217, -2.204], [4.615, 0.888, -2.204], [3.077, 3.553, -2.204], [4.615, 6.217, -2.204], [7.692, 0.888, -2.204], [6.153, 3.553, -2.204], [-1.538, 6.217, -2.204], [1.538, 0.888, -2.204], [0.0, 3.553, -2.204], [1.538, 6.217, -0.317], [4.615, 0.888, -0.317], [3.077, 3.553, -0.317], [4.615, 6.217, -0.317], [7.692, 0.888, -0.317], [6.153, 3.553, -0.317], [-1.538, 6.217, -0.317], [1.538, 0.888, -0.317], [0.0, 3.553, -0.317], [0.0, 0.0, 0.314], [7.692, 2.664, 0.314], [6.153, 5.329, 0.314], [-1.538, 7.993, 0.314], [1.538, 2.664, 0.314], [0.0, 5.329, 0.314], [1.538, 7.993, 0.314], [4.615, 2.664, 0.314], [3.077, 5.329, 0.314], [0.0, 0.0, 2.206], [7.692, 2.664, 2.206], [6.153, 5.329, 2.206], [-1.538, 7.993, 2.206], [1.538, 2.664, 2.206], [0.0, 5.329, 2.206], [1.538, 7.993, 2.206], [4.615, 2.664, 2.206], [3.077, 5.329, 2.206], [1.538, 6.217, 2.831], [4.615, 0.888, 2.831], [3.077, 3.553, 2.831], [4.615, 6.217, 2.831], [7.692, 0.888, 2.831], [6.153, 3.553, 2.831], [-1.538, 6.217, 2.831], [1.538, 0.888, 2.831], [0.0, 3.553, 2.831], [1.536, 6.211, 4.727], [4.618, 0.891, 4.732], [3.076, 3.553, 4.731], [4.606, 6.214, 4.714], [7.694, 0.896, 4.73], [6.157, 3.558, 4.732], [-1.541, 6.207, 4.726], [1.535, 0.887, 4.733], [0.004, 3.554, 4.733], [3.072, 7.109, 5.331], [6.157, 1.788, 5.351], [4.613, 4.443, 5.342], [-3.089, 7.093, 5.326], [0.0, 1.784, 5.36], [-1.528, 4.434, 5.363], [-0.004, 7.096, 5.334], [3.076, 1.779, 5.347], [1.538, 4.438, 5.363], [-3.103, 7.077, 7.203], [-0.014, 7.089, 7.221], [3.063, 7.123, 7.217], [4.613, 4.443, 7.239], [3.081, 1.777, 7.242], [6.159, 1.801, 7.254], [0.003, 1.786, 7.27], [-1.51, 4.431, 7.284], [1.548, 4.44, 7.285], [-1.576, 7.97, 7.794], [6.123, 0.016, 7.817], [6.167, 5.302, 7.856], [9.225, 0.004, 7.846], [3.087, 5.358, 7.854], [4.613, 2.678, 7.881], [-1.53, 2.657, 7.935], [0.021, 5.339, 7.926], [1.555, 2.652, 7.91], [-1.634, 7.943, 9.634], [6.094, 0.044, 9.672], [6.193, 5.268, 9.754], [4.601, 8.005, 9.735], [3.096, 5.406, 9.752], [4.604, 2.71, 9.816], [1.603, 2.651, 9.838], [-1.499, 2.667, 9.897], [0.054, 5.366, 9.922], [3.018, 7.198, 10.296], [-3.142, 7.04, 10.34], [-0.073, 7.238, 10.353], [4.601, 4.513, 10.384], [3.146, 1.664, 10.384], [6.085, 1.755, 10.459], [-1.49, 4.459, 10.488], [1.655, 4.441, 10.47], [0.092, 1.75, 10.49], [4.089, 0.576, 12.096], [-3.575, 6.438, 12.33], [2.603, 7.837, 12.36], [7.686, 2.297, 12.344], [2.496, 4.289, 12.422], [-0.89, 4.711, 12.758], [0.049, 0.442, 13.355], [0.716, 3.028, 13.583], [5.693, 2.822, 13.772], [2.067, 1.22, 14.352], [7.016, 0.96, 14.644], [-1.546, 3.558, 14.805], [3.962, 7.218, 15.311], [0.5, 7.457, 15.188], [0.136, 1.452, 15.814], [-2.226, 5.794, 15.904], [0.785, 3.797, 15.882], [3.068, 0.179, 16.278], [7.226, 2.13, 16.752], [3.86, 2.362, 16.924], [-0.017, 5.861, 16.964], [5.374, 0.504, 17.433], [1.116, 0.396, 17.798], [2.096, 6.51, 17.985], [-2.206, 6.391, 18.324], [3.192, 1.109, 18.83], [-0.634, 4.602, 18.879], [5.068, 4.85, 18.857], [0.135, 6.796, 19.481], [2.196, 3.183, 19.887], [5.444, 1.18, 19.763], [3.045, 5.489, 20.102]]}}], "notes_on_the_results": {"notes": ["the search could add or remove atoms at the chemical potentials given, as if from a reservoir, and the interface energy includes what that gained; had the two crystals been their only source, with pure elements left over, the same cells would give 2.56 J/m², or less if those elements reacted in turn"]}, "run_times": ["structure search with the learned potential PET-MAD, 2 runs (196 to 229 atoms): 1,092 to 1,443 s each on 16 vCPUs (AMD EPYC).", "r²SCAN relaxation in our DFT code, 2 runs (196 to 229 atoms): 433 to 468 s each on 16 vCPUs (Intel Xeon).", "r²SCAN single point in our DFT code (229 atoms): 1,785 s on 16 vCPUs (Intel Xeon).", "r²SCAN single point in our DFT code (196 atoms): 359 s on 16 vCPUs (Intel Xeon)."]}